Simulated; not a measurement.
{"reaction": "[Si(C₂H₄NO₂)(OH)₅]²⁻ + C₂H₅NO₂ ⇌ [Si(C₂H₄NO₂)₂(OH)₄]²⁻ + H₂O", "what": "Exchange of hydroxide, oxide or water for C₂H₅NO₂, to give Si(IV) with 2 × glycinate, at a net charge of −2", "ligand": {"name": "glycinate", "as_a_neutral_molecule": "C₂H₅NO₂", "SMILES_without_its_movable_protons,_and_with_its_donors_numbered": "[NH2:1]CC([O-:2])=[O:3]"}, "about": "An equilibrium in water at 25 °C and infinite dilution, of the sort that decides what wet etches, cleans and polishes dissolve and keep in solution. A complex here has one central atom, and is given in its lowest form found, with whatever number of bound waters that has. Ions and ligands are crossed to fill series, so many of these species would really precipitate, polymerise or react further, or form too slowly to be seen, and none of that is considered.", "series": ["Exchange of hydroxide, oxide or water for C₂H₅NO₂, to give M(IV) with 2 × glycinate, at a net charge of −2", "Exchange of hydroxide, oxide or water for L, with a charge of 0, to give Si(IV) with 2 × L, at a net charge of −2", "Exchange of hydroxide, oxide or water for C₂H₅NO₂, to give Si(IV) with n × glycinate, at a net charge of −2", "Exchange of hydroxide, oxide or water for C₂H₅NO₂, to give Si(IV) with 2 × glycinate, at a net charge of q"], "method": {"solvent": "There are two models of the water, both inside a continuum. The fuller one gives each solute 12 explicit outer waters, beyond any that are bound to its centre. The other has no outer waters. The continuum has no hydrogen bonds, and hydrates small or highly charged ions too weakly, so without outer waters a reaction that neutralises charge is often too favourable by many powers of ten.", "structures": "The learned potential OrbMol-v2, with a cheap continuum and corrections from DFT, searched the number of bound waters, the donors, the protons' places, the shape and the conformation. The lowest forms were then relaxed in B3LYP-D4 by PySCF, in C-PCM water with SMD's radii, with def2-SVP on H to F, def2-TZVP on heavier atoms (less the main groups' f functions), and diffuse functions on N, chalcogens and halogens. They were ranked by their free energy in ωB97M-V, the main method, less 8 kJ/mol for each bound water, which is our estimate of its gain from outer waters. The lowest was given outer waters, as were any close second and any likely form with one or two more bound waters, which may last only among outer ones. The lowest of those was then taken, by that method and the potential's vibrations, or by DFT's own where those were in doubt. It's used in every method. The model with no outer waters uses the form from which that cluster was begun, which needn't be its own lowest. Except under its clusters, a species is described below as it is with no outer waters.", "outer_waters": "The learned potential searched about 250 arrangements of the outer waters on that form, and B3LYP-D4 relaxed the whole of the likeliest cluster in which the solute keeps its protons and ligands. Its vibrations are from one-sided differences of DFT's forces, less the potential's estimate of their anharmonic error. A solute X has the chemical potential of X(H₂O)₁₂, less that of (H₂O)₁₂ at a twelfth of the liquid's concentration. One minimum so stands for the liquid's many arrangements. Bound waters may come off as it relaxes, which leaves more than 12 outer ones, and those further ones are subtracted at water's own chemical potential. The solute's conformation isn't searched again among the waters, so it may keep an inner hydrogen bond that they would really open. A free ligand, or an ion with only water's ligands, usually has the mean of two or three independent searches. Any CCSD(T) value with outer waters is ωB97M-V's, plus what CCSD(T) changes in the reaction without them, in which each proton is for this counted as H₃O⁺ less H₂O. There is none if a species has another form among the waters.", "free_energies": "All methods share the terms for nuclear motion: a rigid rotor with B3LYP-D4's unscaled harmonic vibrations, from differences of its forces, with Grimme's free-rotor entropy for modes under about 100 cm⁻¹. Small imaginary wavenumbers, which waters' nearly free turns often give, count as real. The terms include the spin's multiplicity and the symmetry number, which for a complex and its clusters is that of its donors on the nearest ideal polyhedron, halved if it's chiral and its ligand isn't. A linear complex has the whole molecule's, if that is larger. Other forms, conformers and orbital degeneracy aren't counted. Solutes are at 1 mol/L, and water is the pure liquid.", "energies": "Final energies are single points by PySCF, in the def2-TZVPD basis with density fitting, in SMD's continuum of water at 25 °C, with SMD18's radii for Br and I and at least 2 Å for each metal. Elements past Kr have def2's scalar-relativistic core potentials, and there is no other relativity, no spin–orbit coupling and no counterpoise correction. The second continuum is C-PCM, with 1.2 times the van der Waals radii (1.32 Å for H, and at least 2.4 Å for metals) and no surface tensions. The values in a vacuum are on the same structures. There most ions with two or more negative charges don't bind their last electrons, which only the basis holds in. CCSD(T) is a composite estimate of its basis limit in a vacuum, with ωB97M-V's solvation energy added: Hartree–Fock in quadruple zeta, MP2's correlation extrapolated from triple and quadruple zeta (both by PySCF), and Psi4's DLPNO-CCSD(T) less its local MP2 in triple zeta, with its normal cut-offs, but for a tight one on pairs and looser ones on triples. The bases are jun-cc-pV(n+d)Z for H, B to F and Al to Cl, cc-pwCVnZ for the d block, and aug-cc-pwCVnZ less its highest diffuse shell for the heavier p block, with core potentials from Cu on. The d block's outer cores and the heavier p block's d shells are correlated, and other cores are frozen. On 14 small reactions of ours, the local approximation was 0.014 eV (0.6% of their mean size) from canonical CCSD(T) on average, and at most 0.04 eV (3%), and bound every complex a little too weakly.", "water": "With outer waters, a water molecule's chemical potential is the step from (H₂O)₁₂ to (H₂O)₁₃, by the means of about 16 searches of each. Without them, it's that of one molecule in the continuum, at 55.34 mol/L.", "properties": "Charges, spins and Wiberg's bond orders are of ωB97M-V's orbitals in SMD, in intrinsic atomic orbitals that are built on the free atoms' Hartree–Fock orbitals. The frontier levels are that calculation's too, where the lowest empty one is often a diffuse state, and the dipole is about the centre of mass.", "tests": "Of 464 species that were searched again with twice the starts, 13 came out over 14 kJ/mol lower with outer waters, which is 2.5 powers of ten in a constant, and 13 as much higher. The largest fall was 25 kJ/mol. Of 925 searches of outer waters on ions that had several, 1 ended over 25 kJ/mol above their middle one, or the lower of two. Such a stray is left out, but wouldn't be noticed in a complex with a ligand, which nearly always has only one. In 189 reactions with no outer waters, ωB97M-V/def2-QZVPPD was 2.9 kJ/mol from the main method on average (4.2% of their free energies' mean size). In 189 reactions with no outer waters, ωB97M-V by Psi4 was 0.9 kJ/mol from the main method on average (1.3% of their free energies' mean size).", "runs": "The runs below include those on rival forms, whose warnings needn't apply to the forms that are used."}, "results": [{"model": "with 12 outer waters", "equation": "[Si(C₂H₄NO₂)(OH)₅]²⁻ + C₂H₅NO₂ ⇌ [Si(C₂H₄NO₂)₂(OH)₄]²⁻ + H₂O", "known_error": "We found too few measured constants of this sort to check it. As a rough guide, this is the check of our binding constants. Against 553 binding constants that were measured, or follow from measured constants, ωB97M-V's values with 12 outer waters were 2.5 powers of ten off on average (50% of their mean size), with a mean error of +1.8.", "scatter": "Independent searches of one solute's outer waters scatter by about 6 kJ/mol, which here is a standard deviation of about 1.5 in the value.", "log₁₀ K of exchange": {"ωB97M-V": -0.9, "PBE0-D3(BJ)": -2.0, "r²SCAN-D4": -3.8, "CCSD(T)": -0.7}, "agreement": "The 4 methods agree in sign, and span 3.1. They share the structures and the model of the water, whose errors aren't in that spread."}, {"model": "with no outer waters", "equation": "[Si(C₂H₄NO₂)(OH)₅]²⁻ + C₂H₅NO₂ ⇌ [Si(C₂H₄NO₂)₂(OH)₄]²⁻ + H₂O", "known_error": "We found too few measured constants of this sort to check it. As a rough guide, this is the check of our binding constants. Against 553 binding constants that were measured, or follow from measured constants, ωB97M-V's values with no outer waters were 9.3 powers of ten off on average (185% of their mean size), with a mean error of +9.3.", "log₁₀ K of exchange": {"ωB97M-V": 2.5, "PBE0-D3(BJ)": 3.0, "r²SCAN-D4": 1.7, "LC-ωPBE-D3(BJ)": 3.3, "CCSD(T)": 2.8}, "agreement": "The 5 methods agree in sign, and span 1.6, or 64% of ωB97M-V's value. They share the structures and the model of the water, whose errors aren't in that spread.", "in_another_continuum": {"ωB97M-V in C-PCM": 5.2}}], "free_energy's_parts_kJ_per_mol": {"ωB97M-V energy in a vacuum": -242.1, "ωB97M-V SMD solvation": 212.5, "B3LYP-D4 nuclear motion, with spin and symmetry": 15.4, "total with no outer waters": -14.2, "ωB97M-V change to the model with outer waters": 19.6, "total with 12 outer waters": 5.4}, "species": [{"species": "[Si(C₂H₄NO₂)(OH)₅]²⁻", "spin": "singlet", "coordination_number": 6, "shape": "octahedral", "opposite_each_other": ["OH and OH", "OH and OH", "OH and amine N of C₂H₄NO₂"], "bonds_to_the_centre": [{"donor": "amine N of C₂H₄NO₂", "B3LYP-D4_lengths_Å": [2.154], "ωB97M-V_bond_orders": [0.31]}, {"donor": "OH", "B3LYP-D4_lengths_Å": [1.765, 1.766, 1.769, 1.775, 1.782], "ωB97M-V_bond_orders": [0.58, 0.57, 0.57, 0.55, 0.55]}], "ωB97M-V_charges_e": {"Si": 1.8, "C₂H₄NO₂": -0.74, "OH, on average": -0.61}, "most_positive_proton": {"on": "O", "ωB97M-V_charge_e": 0.374, "B3LYP-D4_bond_length_Å": 0.966}, "ωB97M-V_levels_eV": {"highest filled": -9.48, "lowest empty": 0.925}, "ωB97M-V_dipole_D": 9.31, "ωB97M-V_SMD_solvation_energy_kJ_per_mol": -869.0, "CCSD_T1_diagnostic": 0.0146, "B3LYP-D4_zero_point_energy_kJ_per_mol": 369.4, "symmetry_number": 4, "searched": {"relaxations by the learned potential": 704, "constitutions ranked by DFT": 35, "forms that DFT began to relax": 21}, "other_forms": [{"form": "[SiO₂(C₂H₄NO₂)(OH)]²⁻", "spin": "singlet", "shape": "tetrahedral", "donors": {"amine N of C₂H₄NO₂": 1, "O": 2, "OH": 1}, "free_energy_above_it_with_no_outer_waters_kJ_per_mol": {"ωB97M-V": 9.6, "PBE0-D3(BJ)": -0.1, "r²SCAN-D4": 10.2, "LC-ωPBE-D3(BJ)": 2.1}}], "its_clusters_with_outer_waters": [{"hydrogen_bonds_given_to_the_outer_waters": 1, "hydrogen_bonds_taken_from_them": 9, "ωB97M-V_charge_on_them_e": -0.73, "B3LYP-D4_bonds_to_the_centre_Å": {"amine N of C₂H₄NO₂": [2.092], "OH": [1.759, 1.767, 1.771, 1.774, 1.781]}, "ωB97M-V_chemical_potential_less_that_with_no_outer_waters_kJ_per_mol": -44.1}]}, {"species": "C₂H₅NO₂", "spin": "singlet", "the_ligands'_movable_protons_are_on": {"amine N": 1}, "most_positive_proton": {"on": "N", "ωB97M-V_charge_e": 0.39, "B3LYP-D4_bond_length_Å": 1.029}, "ωB97M-V_most_negative_donor's_charge_e": -0.76, "ωB97M-V_levels_eV": {"highest filled": -9.966, "lowest empty": 1.012}, "ωB97M-V_dipole_D": 15.44, "ωB97M-V_SMD_solvation_energy_kJ_per_mol": -195.6, "CCSD_T1_diagnostic": 0.016, "B3LYP-D4_zero_point_energy_kJ_per_mol": 213.5, "symmetry_number": 1, "searched": {"relaxations by the learned potential": 264, "constitutions ranked by DFT": 4, "forms that DFT began to relax": 11}, "its_clusters_with_outer_waters": [{"hydrogen_bonds_given_to_the_outer_waters": 3, "hydrogen_bonds_taken_from_them": 3, "ωB97M-V_charge_on_them_e": -0.06, "ωB97M-V_chemical_potential_less_that_with_no_outer_waters_kJ_per_mol": -8.4}, {"hydrogen_bonds_given_to_the_outer_waters": 2, "hydrogen_bonds_taken_from_them": 3, "ωB97M-V_charge_on_them_e": -0.11, "ωB97M-V_chemical_potential_less_that_with_no_outer_waters_kJ_per_mol": -5.4}, {"hydrogen_bonds_given_to_the_outer_waters": 3, "hydrogen_bonds_taken_from_them": 5, "ωB97M-V_charge_on_them_e": -0.12, "ωB97M-V_chemical_potential_less_that_with_no_outer_waters_kJ_per_mol": -6.4}]}, {"species": "[Si(C₂H₄NO₂)₂(OH)₄]²⁻", "spin": "singlet", "coordination_number": 6, "shape": "octahedral", "opposite_each_other": ["OH and OH", "OH and amine N of C₂H₄NO₂", "OH and amine N of C₂H₄NO₂"], "bonds_to_the_centre": [{"donor": "amine N of C₂H₄NO₂", "B3LYP-D4_lengths_Å": [2.011, 2.066], "ωB97M-V_bond_orders": [0.4, 0.37]}, {"donor": "OH", "B3LYP-D4_lengths_Å": [1.74, 1.746, 1.758, 1.759], "ωB97M-V_bond_orders": [0.59, 0.6, 0.58, 0.58]}], "ωB97M-V_charges_e": {"Si": 1.78, "C₂H₄NO₂, on average": -0.73, "OH, on average": -0.58}, "most_positive_proton": {"on": "O", "ωB97M-V_charge_e": 0.383, "B3LYP-D4_bond_length_Å": 0.965}, "ωB97M-V_levels_eV": {"highest filled": -9.454, "lowest empty": 0.862}, "ωB97M-V_dipole_D": 18.29, "ωB97M-V_SMD_solvation_energy_kJ_per_mol": -821.3, "CCSD_T1_diagnostic": 0.0147, "B3LYP-D4_zero_point_energy_kJ_per_mol": 520.8, "symmetry_number": 2, "searched": {"relaxations by the learned potential": 264, "constitutions ranked by DFT": 18, "forms that DFT began to relax": 9}, "other_forms": [{"form": "[SiO(C₂H₄NO₂)₂(OH)₂]²⁻", "spin": "singlet", "shape": "trigonal bipyramidal", "donors": {"amine N of C₂H₄NO₂": 2, "OH": 2, "O": 1}, "free_energy_above_it_with_no_outer_waters_kJ_per_mol": {"ωB97M-V": 7.7, "PBE0-D3(BJ)": -0.7, "r²SCAN-D4": 2.3, "LC-ωPBE-D3(BJ)": 6.5}}], "B3LYP-D4_harmonic_wavenumbers_cm⁻¹": "18 35 55 66 78 112 140 172 187 190 209 223 239 244 279 298 306 329 336 355 368 383 411 422 457 523 533 576 586 594 618 645 653 701 712 746 758 887 901 906 914 922 938 979 983 1086 1100 1169 1175 1200 1263 1324 1334 1365 1402 1411 1423 1442 1461 1561 1575 1589 1620 3049 3091 3145 3148 3289 3470 3512 3540 3826 3833 3837 3839", "B3LYP-D4_atoms_Å": "Si 0.000 0.000 0.000; N 0.601 -1.480 -1.311; C 2.032 -1.796 -1.457; C 2.790 -0.797 -2.338; O 4.046 -0.819 -2.257; O 2.118 -0.061 -3.115; H 0.125 -2.305 -0.942; H 0.203 -1.343 -2.245; H 2.154 -2.787 -1.926; H 2.497 -1.841 -0.465; N -0.098 1.125 -1.664; C 0.008 2.588 -1.574; C -0.059 3.319 -2.925; O 0.136 4.566 -2.880; O -0.314 2.654 -3.963; H -0.975 0.892 -2.135; H 0.650 0.786 -2.292; H 0.954 2.848 -1.080; H -0.802 2.975 -0.941; O -0.754 1.245 0.964; O -1.579 -0.669 -0.388; O 0.334 -1.145 1.292; O 1.622 0.619 0.117; H -0.098 1.835 1.355; H -2.280 -0.129 0.001; H -0.464 -1.632 1.536; H 2.114 0.171 0.817", "its_clusters_with_outer_waters": [{"hydrogen_bonds_given_to_the_outer_waters": 2, "hydrogen_bonds_taken_from_them": 11, "ωB97M-V_charge_on_them_e": -0.72, "B3LYP-D4_bonds_to_the_centre_Å": {"amine N of C₂H₄NO₂": [1.997, 2.038], "OH": [1.741, 1.75, 1.76, 1.771]}, "ωB97M-V_chemical_potential_less_that_with_no_outer_waters_kJ_per_mol": -40.3}], "the_first_cluster's_B3LYP-D4_atoms_Å": "Si 0.000 0.000 0.000; N 0.520 -1.480 -1.301; C 1.930 -1.897 -1.421; C 2.816 -0.908 -2.177; O 4.060 -1.045 -2.016; O 2.277 -0.061 -2.941; H -0.003 -2.281 -0.941; H 0.136 -1.343 -2.249; H 1.987 -2.851 -1.971; H 2.346 -2.071 -0.422; N 0.048 1.166 -1.620; C 0.473 2.562 -1.472; C 0.235 3.458 -2.680; O 0.705 4.625 -2.593; O -0.423 3.012 -3.666; H -0.875 1.138 -2.053; H 0.700 0.718 -2.281; H 1.542 2.582 -1.237; H -0.054 3.021 -0.627; O -0.702 1.289 0.952; O -1.634 -0.525 -0.435; O 0.156 -1.179 1.298; O 1.656 0.489 0.226; H -0.045 1.858 1.378; H -2.284 -0.109 0.147; H -0.647 -1.692 1.455; H 2.152 -0.080 0.834; O 2.583 -1.530 2.312; H 1.624 -1.498 2.050; H 2.626 -1.065 3.160; O 0.667 0.804 -5.040; H 1.353 0.508 -4.407; H 0.249 1.569 -4.588; O 2.593 7.045 -5.840; H 1.735 6.835 -5.390; H 2.601 8.011 -5.913; O -2.823 2.734 -0.069; H -2.853 2.573 -1.037; H -2.045 2.225 0.263; O 0.238 6.428 -4.589; H -0.325 5.884 -5.181; H 0.428 5.802 -3.845; O 5.617 0.728 -3.354; H 5.042 0.079 -2.866; H 6.511 0.564 -3.020; O 1.994 5.178 -0.204; H 1.526 5.013 -1.060; H 1.499 5.899 0.213; O 2.015 2.894 1.547; H 1.957 2.071 1.006; H 1.984 3.636 0.906; O -3.063 2.313 -2.878; H -2.184 2.555 -3.236; H -3.080 1.329 -2.902; O -2.934 -0.461 -2.743; H -3.742 -0.990 -2.667; H -2.469 -0.535 -1.858; O -1.206 4.394 -5.871; H -2.171 4.461 -5.814; H -0.938 3.888 -5.061; O -0.755 -1.456 -4.137; H -0.331 -0.655 -4.515; H -1.585 -1.127 -3.725"}], "run_times": ["a search by a learned potential (OrbMol-v2, with a cheap continuum), with single points by B3LYP-D4 in C-PCM water in PySCF, 5 runs (3 to 20 atoms): 18 to 170 s each on 8 vCPUs (AMD EPYC, Intel Xeon).", "relaxation of the likeliest forms by B3LYP-D4 in C-PCM water, in PySCF, 4 runs (17 to 27 atoms): 85 to 1,333 s each on 8 vCPUs (AMD EPYC, Intel Xeon).", "a search by a learned potential (OrbMol-v2, with a cheap continuum), with single points and forces by B3LYP-D4 in C-PCM water in PySCF, 2 runs (20 atoms): 356 to 467 s each on 8 vCPUs (AMD EPYC, Intel Xeon).", "relaxation of the likeliest forms by B3LYP-D4 in C-PCM water, in PySCF, 3 runs (3 to 10 atoms): 17 to 198 s each on 4 vCPUs (AMD EPYC).", "vibrations by B3LYP-D4 in C-PCM water, in PySCF, 2 runs (3 to 10 atoms): 5 to 87 s each on 4 vCPUs (AMD EPYC).", "def2-TZVPD single points in PySCF, in four functionals in SMD water, and in ωB97M-V also in C-PCM and a vacuum, 7 runs (3 to 24 atoms): 11 to 1,188 s each on 4 vCPUs (AMD EPYC, Intel Xeon).", "vibrations by B3LYP-D4 in C-PCM water, in PySCF, 4 runs (14 to 27 atoms): 108 to 1,153 s each on 16 vCPUs (AMD EPYC, Intel Xeon).", "a search of outer waters by a learned potential (OrbMol-v2, with a cheap continuum), 5 runs (46 to 63 atoms): 701 to 1,175 s each on 32 vCPUs (AMD EPYC, Intel Xeon).", "relaxation with outer waters by B3LYP-D4 in C-PCM water, in PySCF, 4 runs (46 to 56 atoms): 357 to 873 s each on 16 vCPUs (AMD EPYC, Intel Xeon).", "vibrations with outer waters by B3LYP-D4 in C-PCM water, in PySCF, 9 runs (46 to 63 atoms): 1,447 to 3,374 s each on 32 vCPUs (AMD EPYC).", "def2-TZVPD single points in PySCF, in three functionals in SMD water, 2 runs (56 to 63 atoms): 753 to 1,117 s each on 32 vCPUs (AMD EPYC, Intel Xeon).", "def2-TZVPD single points in PySCF, in three functionals in SMD water, 3 runs (46 atoms): 569 to 579 s each on 16 vCPUs (AMD EPYC).", "a search by a learned potential (OrbMol-v2, with a cheap continuum), with single points and forces by B3LYP-D4 in C-PCM water in PySCF (27 atoms): 812 s on 16 vCPUs (Intel Xeon).", "def2-TZVPD single points in PySCF, in four functionals in SMD water, and in ωB97M-V also in C-PCM and a vacuum, 3 runs (27 atoms): 725 to 805 s each on 8 vCPUs (AMD EPYC, Intel Xeon).", "relaxation with outer waters by B3LYP-D4 in C-PCM water, in PySCF (63 atoms): 2,029 s on 32 vCPUs (AMD EPYC)."]}